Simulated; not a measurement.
{"formula": "SrMgZnIn2", "space_group": "I-4m2", "property": "Bader charges", "method": {"name": "r²SCAN, with Bader's analysis of the density", "program": "our DFT code", "known_error": "In our tests on over 100 crystals, our DFT code's and VASP's mean charges of an element differed by 0.01 e in the median, and by about 0.3 e at most, in perchlorates, where our DFT code's match a calculation with all the electrons."}, "notes": ["A Bader charge is not an oxidation state: in a salt it's usually smaller, and in an alloy it also counts how the atoms share the space.", "Our own script averages the atoms' charges, and gives any maximum of the density on a bond between two like atoms of a non-metal or metalloid to those atoms.", "Electrons between the atoms, as in an electride, count as an atom's unless the density has a maximum there."], "structure": {"cell": {"a": 4.606, "c": 12.245}, "sites": [["Sr", "2a", 0, 0, 0], ["Mg", "2c", 0, 0.5, 0.25], ["Zn", "2d", 0, 0.5, 0.75], ["In", "4e", 0, 0, 0.384]], "relaxed_in": "r²SCAN", "starting_structure": "a calculated one from the Alexandria database"}, "values": {"mean_charges_e": {"Sr": 1.37, "Mg": 1.4, "Zn": -0.38, "In": -1.2}, "mean_basin_volumes_Å3": {"Sr": 21.6, "Mg": 8.5, "Zn": 24.3, "In": 37.8}}, "ground_state": {"method": "r²SCAN", "program": "our DFT code", "energy_above_hull_meV_per_atom": 75, "magnetic_order": "none"}, "run_times": {"this_property": ["Our DFT code, r²SCAN single point with Bader charges (5 atoms, 800 k-points): 17 s on 4 vCPUs (AMD EPYC)."]}}